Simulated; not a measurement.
{"formula": "ZnP2", "space_group": "P2_1/c", "property": "doping limits", "method": {"name": "r²SCAN supercells of the charged native defects, at one k-point, corrected for their size, and set against HSE06's band edges, with the energies of some that come near setting a limit from a larger supercell of 96 atoms", "program": "VASP 6.6.1, with our DFT code for the band edges and the permittivity, and pydefect 0.10.1 for the correction", "known_error": "Where two crystals' limits differed by 0.75 eV or more, the one with the lower value had reached the higher measured carrier density in 26 of 26 p-type pairs, mostly against three oxides, and 36 of 47 n-type ones, and in wide gaps the limits can be too hopeful by 0.7 eV or more."}, "notes": ["A limit is the Fermi level at which the first of these native defects costs nothing, and says nothing of whether a dopant dissolves or is shallow."], "caution": "Some of these results are doubtful; see the notes after them.", "structure": {"cell": {"a": 8.811, "b": 7.264, "c": 7.533, "beta": 102.34}, "sites": [["Zn", "4e", 0.082, 0.2471, 0.3945], ["Zn", "4e", 0.3923, 0.5962, 0.2243], ["P", "4e", 0.0766, 0.744, 0.8948], ["P", "4e", 0.2351, 0.5191, 0.44], ["P", "4e", 0.242, 0.5157, 0.9282], ["P", "4e", 0.3756, 0.573, 0.7165]], "relaxed_in": "r²SCAN", "starting_structure": "a calculated one from the Materials Project"}, "values": {"host_band_gap_eV": 1.45, "p_type_limit_above_valence_band_eV": -0.89, "n_type_limit_below_conduction_band_eV": -0.46, "growth_for_these_limits": "the best for each doping"}, "ground_state": {"method": "r²SCAN", "program": "our DFT code", "energy_above_hull_meV_per_atom": 0, "magnetic_order": "none"}, "notes_on_the_results": {"notes": ["The limits are from vacancies of Zn and P; interstitial Zn and P; the antisites Zn on P and P on Zn. Of the sites of P, only three were calculated. Net charges are in brackets, with any spin. The elements' usual charges are no guide here, so each is taken with its electrons paired at growing charges of both signs, up to one that is too great for it, and beyond 4 only as far as its ions' full charges lead. Unpaired electrons are tried where one of those states has a level for them. A listed state needn't be the defect's stable one anywhere in the gap, and at a high charge may include carriers that the host traps beside it. A defect that rebuilds its bonds in a way that wasn't calculated may cost less, which would make a limit too hopeful. The supercell has 48 atoms, and its images lie 10.3 Å apart. There, at one mean-value k-point, away from Γ, VASP relaxed 231 defect structures with PBEsol, and then, with r²SCAN, each defect's best at each charge that it held. A relaxation stops, often at its first step in the second functional, once it is predicted to gain under 4 meV more in the first or 8 meV in the second, and that gain is counted. One that runs out of steps may have up to 50 meV left. The size correction (after Kumagai and Oba) uses a static permittivity of 9.7 to 10.9 by axis.", "Aligned by the mean electrostatic potential, HSE06's valence-band top lies 0.29 eV below r²SCAN's, and its conduction-band bottom 0.17 eV above r²SCAN's, whose gap is 0.98 eV with the supercell's settings. The chemical potentials are bounded by the crystal's competing phases, calculated in our DFT code with r²SCAN at 0 K. Any lower form of its own formula is ignored.", "With r²SCAN, VASP also relaxed the defects that come within 0.2 eV of setting a limit in a larger supercell, of 96 atoms whose images lie 12.6 Å apart, and corrected them likewise. That changed their energies by +0.07 eV for interstitial Zn (2+), +0.10 eV for P on Zn (3+), +0.04 eV for the Zn vacancy (2−) and +0.07 eV for the P vacancy (3−). The results include those changes, while the structures and the other defects' energies are the first cell's. The first cell alone gave a p-type limit of −0.86 eV and an n-type limit of −0.44 eV. In our tests, doubling the cell once more moved such defects' pinning levels by 0.03 eV on average, either way, and by 0.16 at most.", "p-type limit: −0.89 eV, counted from the valence-band top into the gap, and so inside the band. Only with the Fermi level there would interstitial Zn (2+) and P on Zn (3+) cost nothing. This is in the growth that favours p-type doping most, with chemical potentials, counted from the elements at 0 K, of −0.42 eV for Zn and −0.29 eV for P.", "In that growth, with the Fermi level at the valence-band top, the formation energies, in the order in which the donors would pin it, are 1.79 eV for interstitial Zn (2+), 2.68 eV for P on Zn (3+), 2.42 eV for P on Zn (2+, spin 1/2), 4.63 eV for interstitial P (3+), 1.58 eV for the P vacancy (+), 1.60 eV for Zn on P (+), 4.02 eV for interstitial P (2+, spin 1/2), 2.05 eV for interstitial Zn (+, spin 1/2), 2.14 eV for interstitial P (+) and 2.19 eV for P on Zn (+). Where a defect costs more at a greater charge, by these energies it never takes that charge with the Fermi level in the gap. Interstitial Zn (2+) has 5 P at 2.51 to 3.03 Å and 4 Zn at 2.52 to 3.05 Å.", "n-type limit: −0.46 eV, counted from the conduction-band bottom into the gap, and so inside the band. Only with the Fermi level there would the Zn vacancy (2−) cost nothing. This is in the growth that favours n-type doping most, with chemical potentials, counted from the elements at 0 K, of −0.20 eV for Zn and −0.40 eV for P, in equilibrium with solid Zn₃P₂ from the Materials Project.", "In that growth, with the Fermi level at the conduction-band bottom, the formation energies, in the order in which the acceptors would pin it, are 0.91 eV for the Zn vacancy (2−), 1.78 eV for the P vacancy (3−), 1.35 eV for the P vacancy (2−, spin 1/2), 0.75 eV for Zn on P (−), 2.31 eV for Zn on P (3−), 1.61 eV for Zn on P (2−, spin 1/2), 1.31 eV for the P vacancy (−), 4.20 eV for P on Zn (3−), 4.27 eV for interstitial P (3−), 1.57 eV for the Zn vacancy (−, spin 1/2), 3.51 eV for interstitial Zn (2−), 3.51 eV for interstitial P (2−, spin 1/2), 1.89 eV for interstitial P (−), 2.64 eV for P on Zn (−) and 3.09 eV for interstitial Zn (−, spin 1/2). Where a defect costs more at a greater charge, by these energies it never takes that charge with the Fermi level in the gap. Around the Zn vacancy (2−), its 4 nearest P (at first 2.33 to 2.38 Å away) move about 0.15 Å inwards.", "The Zn vacancy (2+), the Zn vacancy (+), the P vacancy (3+), the P vacancy (2+), interstitial Zn (4+), interstitial Zn (3+), Zn on P (3+) and Zn on P (2+) are left out, since each doesn't hold that charge here, and takes electrons from the valence band or from distant atoms. The Zn vacancy (4−), the Zn vacancy (3−), interstitial Zn (4−), interstitial Zn (3−), P on Zn (5−), P on Zn (2−) and P on Zn (4−) are left out, since each doesn't hold that charge here, and gives electrons to the conduction band or to distant atoms. Whether a defect holds a charge was tested only in PBEsol or r²SCAN, so a state that is left out might be held with the Fermi level between r²SCAN's band edge and HSE06's. Both limits lie beyond r²SCAN's own band edges, so such a state could pin the Fermi level sooner. A hole or an electron in a wide orbital that is made of a band's own states is taken to move with that band's edge from r²SCAN to HSE06. The formation energies above include that change, which is 0.59 eV for interstitial P (3+), 0.59 eV for interstitial P (2+, spin 1/2), 0.29 eV for P on Zn (2+, spin 1/2), 0.29 eV for the Zn vacancy (−, spin 1/2), 0.69 eV for interstitial Zn (2−), 0.52 eV for interstitial Zn (−, spin 1/2), 0.35 eV for interstitial P (3−), 0.17 eV for interstitial P (2−, spin 1/2), 0.35 eV for Zn on P (3−), 0.17 eV for Zn on P (2−, spin 1/2) and 0.35 eV for P on Zn (3−). Far inside a band, a charge state that wasn't calculated can form first. So may one that the defect doesn't hold at the band's edge. Such a limit can therefore be too hopeful, by up to about 1 eV.", "Another form of this crystal is 1 meV per atom lower, so this one may be unstable to a distortion that this supercell can't hold.", "The remaining notes are on the crystal's structure and ground state.", "At its size, the gap in r²SCAN is typically 20 to 40% too narrow, by our tests, and can be under half the real one."]}, "run_times": {"this_property": ["Our DFT code, r²SCAN single point (24 atoms, 24 k-points): 12 s on 4 vCPUs (AMD EPYC).", "Our DFT code, HSE06 single point with band energies (24 atoms, 36 k-points, bands at 2 k-points): 2.0 min on 32 vCPUs (AMD EPYC).", "Our DFT code, r²SCAN single point with band energies (24 atoms, 40 k-points, bands at 4 k-points): 10 s on 16 vCPUs (AMD EPYC).", "Our DFT code, r²SCAN DFPT Γ-point phonons, permittivity and Born charges with their ground state (24 atoms, 54 k-points, 250-point k-mesh for the density and further k-points of its own for the field's response): 8.6 min on 16 vCPUs (AMD EPYC).", "pydefect, finite-size charge corrections, 260 runs: 2 to 5 s each on 4 vCPUs, summing to 11 min.", "Its runs, timed or not, include those on the perfect crystal, and any on an element, but not those behind its hull of competing phases."]}}